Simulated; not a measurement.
{"material": "amorphous Zr₀.₉P₀.₁O₂.₀₅ on 4H-SiC", "family": "amorphous insulators on GaN and silicon carbide", "design": {"channel": "4H-SiC", "host": "Zr", "guest": "P", "share": 0.1, "nitrogen": 0}, "what": "one periodic stack of amorphous Zr₀.₉P₀.₁O₂.₀₅ and 4H-SiC(0001), with two interfaces", "formula": "Zr31C120H24O84P4Si120", "method": "Quenched from the melt with the learned potential PET-MAD, and partly relaxed in r²SCAN with the channel's inner planes held. The barriers use this stack's line-up, HSE06 edges for the channel, and dielectric-dependent PBE0 edges for the vibrating glass. The channel is two mirrored halves, whose backs are capped with hydrogen and face each other across a gap.", "check_against_measurements": {"summary": "Barriers for holes were compared with 18 photoemission values from three groups, mostly of simple oxides on GaN. A change of insulator within one group's values was 0.63 eV off, against 1.03 eV for predicting no change, but among the metal oxides alone it was hardly better than predicting no change. Barriers for electrons failed the same check (1.6 eV off, no better than no change), and oxynitrides, the interface's own dipole and the other properties are unchecked.", "properties": {"barrier for holes": {"bar": "missed, with an error in a change of 0.63 eV, where 0.5 was allowed and predicting no change gives 1.03", "least_change_taken_as_resolved": "0.65 eV"}}, "failed": {"barrier for electrons": "an error in a change of 1.63 eV, against a bar of 0.50 and 1.60 for predicting no change"}}, "known_limit": "Against 12 measured cases on GaN and SiC, ten of this method's conduction edges were within about 0.8 eV, as often high as low. MgO's was about 3 eV too low, and that of an oxide of Al and Ti 1.5 eV too high. So a change in the barrier for electrons between insulators was no better than predicting none.", "caveats": ["By our own rule, a cell is partly crystallised if its cations' strongest Bragg peak is over half a perfect crystal's. Glassy ones have 0.15 to 0.4 of it, and some lie between.", "The hybrid's gaps of these glasses can miss those of real films by about 2 eV either way. Silica's is 9.9 eV against a measured 8.9 (Afanas'ev and Stesmans, 2000), and MgO's barriers on GaN are 2.3 eV for holes and 0.1 for electrons, against a measured 1.2 and 2.8 (Supardan and colleagues, 2019)."], "quench_ps": 13.8, "partly_crystallised": false, "strongest_bragg_peak_of_the_cations": 0.378, "barriers_ev": {"electrons": 0.361, "holes": 2.298}, "r2scan_gap_at_one_k_point_ev": 1.547, "largest_force_left_ev_angstrom": 0.045, "structure_from_learned_potential": {"lattice_angstrom": [[9.228, 5.328, 0.0], [-9.228, 5.328, 0.0], [0.0, 0.0, 46.722]], "sites_fractional": [["Si", 0.0063, 0.5017, 0.5853], ["Si", 0.168, 0.8341, 0.5853], ["Si", 0.0027, 0.0073, 0.5873], ["Si", 0.1703, 0.3364, 0.5837], ["Si", 0.3353, 0.6672, 0.5833], ["Si", 0.3352, 0.1658, 0.5864], ["Si", 0.5058, 0.5035, 0.5868], ["Si", 0.6729, 0.8342, 0.587], ["Si", 0.502, 0.0027, 0.5862], ["Si", 0.6699, 0.3339, 0.5875], ["Si", 0.8332, 0.6688, 0.588], ["Si", 0.8301, 0.1652, 0.5875], ["C", 0.1683, 0.6674, 0.5716], ["C", 0.3351, 0.001, 0.5722], ["C", 0.1702, 0.1697, 0.5729], ["C", 0.3371, 0.501, 0.5718], ["C", 0.5039, 0.8349, 0.5738], ["C", 0.5026, 0.334, 0.5739], ["C", 0.6693, 0.6684, 0.5724], ["C", 0.8353, 0.0029, 0.5731], ["C", 0.6683, 0.168, 0.5728], ["C", 0.838, 0.5024, 0.5744], ["C", 0.0006, 0.8372, 0.5741], ["C", 0.9995, 0.3317, 0.5731], ["Si", 0.1664, 0.6667, 0.5318], ["Si", 0.3339, 0.0006, 0.5324], ["Si", 0.1672, 0.1668, 0.5324], ["Si", 0.3344, 0.5, 0.5319], ["Si", 0.5011, 0.8339, 0.5328], ["Si", 0.5006, 0.3333, 0.5332], ["Si", 0.6673, 0.6671, 0.5327], ["Si", 0.8335, 0.0003, 0.5329], ["Si", 0.6669, 0.1669, 0.5328], ["Si", 0.834, 0.5005, 0.5332], ["Si", 0.9993, 0.8341, 0.5333], ["Si", 0.999, 0.3324, 0.5324], ["C", 0.1667, 0.5, 0.5193], ["C", 0.3333, 0.8333, 0.5193], ["C", 0.1667, 1.0, 0.5193], ["C", 0.3333, 0.3333, 0.5193], ["C", 0.5, 0.6667, 0.5193], ["C", 0.5, 0.1667, 0.5193], ["C", 0.6667, 0.5, 0.5193], ["C", 0.8333, 0.8333, 0.5193], ["C", 0.6667, 1.0, 0.5193], ["C", 0.8333, 0.3333, 0.5193], ["C", 0.0, 0.6667, 0.5193], ["C", 0.0, 0.1667, 0.5193], ["Si", 0.1667, 0.5, 0.4788], ["Si", 0.3333, 0.8333, 0.4788], ["Si", 0.1667, 1.0, 0.4788], ["Si", 0.3333, 0.3333, 0.4788], ["Si", 0.5, 0.6667, 0.4788], ["Si", 0.5, 0.1667, 0.4788], ["Si", 0.6667, 0.5, 0.4788], ["Si", 0.8333, 0.8333, 0.4788], ["Si", 0.6667, 1.0, 0.4788], ["Si", 0.8333, 0.3333, 0.4788], ["Si", 0.0, 0.6667, 0.4788], ["Si", 0.0, 0.1667, 0.4788], ["C", 0.1667, 0.6667, 0.4653], ["C", 0.3333, 0.0, 0.4653], ["C", 0.1667, 0.1667, 0.4653], ["C", 0.3333, 0.5, 0.4653], ["C", 0.5, 0.8333, 0.4653], ["C", 0.5, 0.3333, 0.4653], ["C", 0.6667, 0.6667, 0.4653], ["C", 0.8333, 0.0, 0.4653], ["C", 0.6667, 0.1667, 0.4653], ["C", 0.8333, 0.5, 0.4653], ["C", 0.0, 0.8333, 0.4653], ["C", 0.0, 0.3333, 0.4653], ["Si", 0.1667, 0.6667, 0.4249], ["Si", 0.3333, 0.0, 0.4249], ["Si", 0.1667, 0.1667, 0.4249], ["Si", 0.3333, 0.5, 0.4249], ["Si", 0.5, 0.8333, 0.4249], ["Si", 0.5, 0.3333, 0.4249], ["Si", 0.6667, 0.6667, 0.4249], ["Si", 0.8333, 0.0, 0.4249], ["Si", 0.6667, 0.1667, 0.4249], ["Si", 0.8333, 0.5, 0.4249], ["Si", 0.0, 0.8333, 0.4249], ["Si", 0.0, 0.3333, 0.4249], ["C", 1.0, 0.5, 0.4115], ["C", 0.1667, 0.8333, 0.4115], ["C", 0.0, 0.0, 0.4115], ["C", 0.1667, 0.3333, 0.4115], ["C", 0.3333, 0.6667, 0.4115], ["C", 0.3333, 0.1667, 0.4115], ["C", 0.5, 0.5, 0.4115], ["C", 0.6667, 0.8333, 0.4115], ["C", 0.5, 1.0, 0.4115], ["C", 0.6667, 0.3333, 0.4115], ["C", 0.8333, 0.6667, 0.4115], ["C", 0.8333, 0.1667, 0.4115], ["Si", 1.0, 0.5, 0.371], ["Si", 0.1667, 0.8333, 0.371], ["Si", 0.0, 0.0, 0.371], ["Si", 0.1667, 0.3333, 0.371], ["Si", 0.3333, 0.6667, 0.371], ["Si", 0.3333, 0.1667, 0.371], ["Si", 0.5, 0.5, 0.371], ["Si", 0.6667, 0.8333, 0.371], ["Si", 0.5, 1.0, 0.371], ["Si", 0.6667, 0.3333, 0.371], ["Si", 0.8333, 0.6667, 0.371], ["Si", 0.8333, 0.1667, 0.371], ["C", 0.1667, 0.6667, 0.3575], ["C", 0.3333, 0.0, 0.3575], ["C", 0.1667, 0.1667, 0.3575], ["C", 0.3333, 0.5, 0.3575], ["C", 0.5, 0.8333, 0.3575], ["C", 0.5, 0.3333, 0.3575], ["C", 0.6667, 0.6667, 0.3575], ["C", 0.8333, 0.0, 0.3575], ["C", 0.6667, 0.1667, 0.3575], ["C", 0.8333, 0.5, 0.3575], ["C", 0.0, 0.8333, 0.3575], ["C", 0.0, 0.3333, 0.3575], ["H", 0.1667, 0.6667, 0.3346], ["H", 0.3333, 0.0, 0.3346], ["H", 0.1667, 0.1667, 0.3346], ["H", 0.3333, 0.5, 0.3346], ["H", 0.5, 0.8333, 0.3346], ["H", 0.5, 0.3333, 0.3346], ["H", 0.6667, 0.6667, 0.3346], ["H", 0.8333, 0.0, 0.3346], ["H", 0.6667, 0.1667, 0.3346], ["H", 0.8333, 0.5, 0.3346], ["H", 0.0, 0.8333, 0.3346], ["H", 0.0, 0.3333, 0.3346], ["Si", 0.9977, 0.5008, 0.9987], ["Si", 0.1656, 0.8354, 0.9999], ["Si", 0.9976, 0.0004, 0.9985], ["Si", 0.162, 0.3348, 0.9998], ["Si", 0.329, 0.6674, 0.9996], ["Si", 0.3334, 0.1719, 0.998], ["Si", 0.5027, 0.5041, 0.0006], ["Si", 0.6668, 0.8333, 1.0], ["Si", 0.5004, 0.9994, 0.9979], ["Si", 0.6634, 0.3321, 0.9989], ["Si", 0.8318, 0.667, 0.9993], ["Si", 0.8283, 0.167, 0.9974], ["C", 0.164, 0.6672, 0.0134], ["C", 0.3344, 0.0032, 0.0115], ["C", 0.1643, 0.1671, 0.0123], ["C", 0.3316, 0.5014, 0.0131], ["C", 0.4987, 0.8332, 0.0125], ["C", 0.4994, 0.3348, 0.0132], ["C", 0.668, 0.6691, 0.0138], ["C", 0.8323, 0.0023, 0.0122], ["C", 0.6638, 0.1657, 0.0128], ["C", 0.831, 0.4997, 0.0122], ["C", 0.9987, 0.8347, 0.0128], ["C", 0.9953, 0.3331, 0.0123], ["Si", 0.166, 0.6665, 0.0537], ["Si", 0.3341, 0.0011, 0.053], ["Si", 0.1662, 0.1665, 0.0532], ["Si", 0.3329, 0.5003, 0.0537], ["Si", 0.4998, 0.8336, 0.0534], ["Si", 0.4998, 0.3332, 0.0536], ["Si", 0.6671, 0.6671, 0.054], ["Si", 0.8334, 0.0008, 0.0532], ["Si", 0.6661, 0.1662, 0.0533], ["Si", 0.8329, 0.4998, 0.0533], ["Si", 0.9997, 0.8337, 0.0535], ["Si", 0.9987, 0.333, 0.0532], ["C", 0.1667, 0.5, 0.0672], ["C", 0.3333, 0.8333, 0.0672], ["C", 0.1667, 1.0, 0.0672], ["C", 0.3333, 0.3333, 0.0672], ["C", 0.5, 0.6667, 0.0672], ["C", 0.5, 0.1667, 0.0672], ["C", 0.6667, 0.5, 0.0672], ["C", 0.8333, 0.8333, 0.0672], ["C", 0.6667, 1.0, 0.0672], ["C", 0.8333, 0.3333, 0.0672], ["C", 0.0, 0.6667, 0.0672], ["C", 0.0, 0.1667, 0.0672], ["Si", 0.1667, 0.5, 0.1078], ["Si", 0.3333, 0.8333, 0.1078], ["Si", 0.1667, 1.0, 0.1078], ["Si", 0.3333, 0.3333, 0.1078], ["Si", 0.5, 0.6667, 0.1078], ["Si", 0.5, 0.1667, 0.1078], ["Si", 0.6667, 0.5, 0.1078], ["Si", 0.8333, 0.8333, 0.1078], ["Si", 0.6667, 1.0, 0.1078], ["Si", 0.8333, 0.3333, 0.1078], ["Si", 0.0, 0.6667, 0.1078], ["Si", 0.0, 0.1667, 0.1078], ["C", 0.1667, 0.6667, 0.1213], ["C", 0.3333, 0.0, 0.1213], ["C", 0.1667, 0.1667, 0.1213], ["C", 0.3333, 0.5, 0.1213], ["C", 0.5, 0.8333, 0.1213], ["C", 0.5, 0.3333, 0.1213], ["C", 0.6667, 0.6667, 0.1213], ["C", 0.8333, 0.0, 0.1213], ["C", 0.6667, 0.1667, 0.1213], ["C", 0.8333, 0.5, 0.1213], ["C", 0.0, 0.8333, 0.1213], ["C", 0.0, 0.3333, 0.1213], ["Si", 0.1667, 0.6667, 0.1617], ["Si", 0.3333, 0.0, 0.1617], ["Si", 0.1667, 0.1667, 0.1617], ["Si", 0.3333, 0.5, 0.1617], ["Si", 0.5, 0.8333, 0.1617], ["Si", 0.5, 0.3333, 0.1617], ["Si", 0.6667, 0.6667, 0.1617], ["Si", 0.8333, 0.0, 0.1617], ["Si", 0.6667, 0.1667, 0.1617], ["Si", 0.8333, 0.5, 0.1617], ["Si", 0.0, 0.8333, 0.1617], ["Si", 0.0, 0.3333, 0.1617], ["C", 1.0, 0.5, 0.175], ["C", 0.1667, 0.8333, 0.175], ["C", 0.0, 0.0, 0.175], ["C", 0.1667, 0.3333, 0.175], ["C", 0.3333, 0.6667, 0.175], ["C", 0.3333, 0.1667, 0.175], ["C", 0.5, 0.5, 0.175], ["C", 0.6667, 0.8333, 0.175], ["C", 0.5, 1.0, 0.175], ["C", 0.6667, 0.3333, 0.175], ["C", 0.8333, 0.6667, 0.175], ["C", 0.8333, 0.1667, 0.175], ["Si", 1.0, 0.5, 0.2156], ["Si", 0.1667, 0.8333, 0.2156], ["Si", 0.0, 0.0, 0.2156], ["Si", 0.1667, 0.3333, 0.2156], ["Si", 0.3333, 0.6667, 0.2156], ["Si", 0.3333, 0.1667, 0.2156], ["Si", 0.5, 0.5, 0.2156], ["Si", 0.6667, 0.8333, 0.2156], ["Si", 0.5, 1.0, 0.2156], ["Si", 0.6667, 0.3333, 0.2156], ["Si", 0.8333, 0.6667, 0.2156], ["Si", 0.8333, 0.1667, 0.2156], ["C", 0.1667, 0.6667, 0.2291], ["C", 0.3333, 0.0, 0.2291], ["C", 0.1667, 0.1667, 0.2291], ["C", 0.3333, 0.5, 0.2291], ["C", 0.5, 0.8333, 0.2291], ["C", 0.5, 0.3333, 0.2291], ["C", 0.6667, 0.6667, 0.2291], ["C", 0.8333, 0.0, 0.2291], ["C", 0.6667, 0.1667, 0.2291], ["C", 0.8333, 0.5, 0.2291], ["C", 0.0, 0.8333, 0.2291], ["C", 0.0, 0.3333, 0.2291], ["H", 0.1667, 0.6667, 0.252], ["H", 0.3333, 0.0, 0.252], ["H", 0.1667, 0.1667, 0.252], ["H", 0.3333, 0.5, 0.252], ["H", 0.5, 0.8333, 0.252], ["H", 0.5, 0.3333, 0.252], ["H", 0.6667, 0.6667, 0.252], ["H", 0.8333, 0.0, 0.252], ["H", 0.6667, 0.1667, 0.252], ["H", 0.8333, 0.5, 0.252], ["H", 0.0, 0.8333, 0.252], ["H", 0.0, 0.3333, 0.252], ["O", 0.1152, 0.4938, 0.8973], ["Zr", 0.3265, 0.9583, 0.648], ["Zr", 0.2508, 0.9821, 0.8178], ["O", 0.2768, 0.0088, 0.8897], ["Zr", 0.206, 0.1952, 0.6538], ["O", 0.4999, 0.008, 0.621], ["O", 0.8239, 0.2129, 0.9031], ["O", 1.0, 0.7508, 0.9141], ["O", 0.3247, 0.828, 0.6778], ["O", 0.7492, 0.0801, 0.6792], ["O", 0.2067, 0.5099, 0.6639], ["Zr", 0.4657, 0.3742, 0.7126], ["O", 0.4125, 0.1621, 0.8374], ["O", 0.4182, 0.408, 0.8575], ["Zr", 0.7692, 0.0142, 0.8883], ["P", 0.8605, 0.5839, 0.8327], ["Zr", 0.1481, 0.1811, 0.7651], ["O", 0.369, 0.3446, 0.6741], ["O", 0.8197, 0.794, 0.7662], ["Zr", 0.6606, 0.6323, 0.6527], ["O", 0.6827, 0.1361, 0.8021], ["O", 0.5083, 0.2097, 0.7235], ["O", 0.6574, 0.3186, 0.9638], ["O", 0.9087, 0.7147, 0.8523], ["O", 0.0185, 0.5749, 0.7479], ["Zr", 0.619, 0.207, 0.7634], ["O", 0.5307, 0.6997, 0.6692], ["O", 0.3231, 0.6771, 0.964], ["O", 0.1657, 0.531, 0.7137], ["O", 0.4692, 0.5714, 0.7232], ["O", 0.2147, 0.8416, 0.8481], ["O", 0.8468, 0.8371, 0.6729], ["O", 0.6755, 0.4982, 0.6825], ["Zr", 0.372, 0.6652, 0.6955], ["O", 0.5693, 0.2488, 0.9037], ["O", 0.0441, 0.4988, 0.6211], ["O", 0.8286, 0.6736, 0.964], ["O", 0.9294, 0.7287, 0.7199], ["O", 0.6947, 0.8425, 0.6217], ["O", 0.9193, 0.6395, 0.8019], ["Zr", 0.1243, 0.6773, 0.9381], ["O", 0.7073, 0.9259, 0.8147], ["Zr", 0.8357, 0.9964, 0.6515], ["Zr", 0.3139, 0.5049, 0.8805], ["Zr", 0.7938, 0.97, 0.7723], ["O", 0.9462, 0.9692, 0.8946], ["O", 0.2436, 0.5776, 0.7661], ["O", 0.8965, 0.1483, 0.8549], ["O", 0.6683, 0.8262, 0.9643], ["Zr", 0.4048, 0.2228, 0.8825], ["O", 0.9828, 0.9878, 0.9629], ["O", 0.6779, 0.3266, 0.622], ["O", 0.0108, 0.0427, 0.6219], ["Zr", 0.0171, 0.7705, 0.7665], ["O", 0.2851, 0.2962, 0.9031], ["O", 0.2051, 0.8116, 0.7855], ["O", 0.1401, 0.3798, 0.8497], ["Zr", 0.3819, 0.989, 0.7153], ["O", 0.5135, 0.5149, 0.6211], ["O", 0.733, 0.0748, 0.7431], ["O", 0.9143, 0.4822, 0.8444], ["O", 0.3144, 0.6414, 0.6187], ["Zr", 0.4996, 0.7842, 0.9356], ["O", 0.8163, 0.6635, 0.6221], ["P", 0.1181, 0.5063, 0.745], ["Zr", 0.8718, 0.2113, 0.7158], ["O", 0.4952, 0.5371, 0.7927], ["O", 0.6959, 0.4933, 0.8299], ["O", 0.57, 0.9703, 0.9075], ["O", 0.8173, 0.1582, 0.623], ["O", 0.1648, 0.3414, 0.9645], ["O", 0.1779, 0.8282, 0.6194], ["O", 0.8421, 0.3575, 0.6842], ["Zr", 0.6575, 0.1746, 0.9375], ["O", 0.1165, 0.986, 0.7807], ["O", 0.2521, 0.2649, 0.8027], ["O", 0.2775, 0.2634, 0.7326], ["O", 0.6621, 0.4946, 0.739], ["O", 0.1636, 0.8309, 0.9647], ["O", 0.1895, 0.0146, 0.672], ["Zr", 0.334, 0.3648, 0.9443], ["O", 0.0053, 0.5122, 0.9635], ["O", 0.5243, 0.2895, 0.7839], ["O", 0.4471, 0.0076, 0.7584], ["O", 0.1794, 0.3623, 0.6205], ["Zr", 0.3833, 0.8003, 0.772], ["O", 0.4123, 0.5769, 0.9182], ["Zr", 0.8568, 0.8287, 0.9374], ["O", 0.4958, 0.1153, 0.6729], ["Zr", 0.8205, 0.5084, 0.7135], ["O", 0.5114, 0.9935, 0.9619], ["O", 0.6918, 0.821, 0.9115], ["O", 0.61, 0.014, 0.8542], ["Zr", 0.6022, 0.6316, 0.7596], ["O", 0.457, 0.9063, 0.8122], ["Zr", 0.4801, 0.379, 0.8179], ["Zr", 0.0703, 0.185, 0.8309], ["O", 0.0214, 0.1316, 0.677], ["O", 0.0433, 0.3377, 0.7476], ["O", 0.3359, 0.1952, 0.9631], ["Zr", 0.9622, 0.3623, 0.8725], ["O", 0.8116, 0.1668, 0.9624], ["O", 0.7932, 0.3302, 0.7365], ["O", 0.1075, 0.0229, 0.841], ["O", 0.3179, 0.15, 0.6214], ["P", 0.1852, 0.5073, 0.6329], ["Zr", 0.0602, 0.8809, 0.879], ["Zr", 0.3865, 0.8745, 0.8765], ["O", 0.9699, 0.1411, 0.7923], ["P", 0.6189, 0.9998, 0.8214], ["O", 0.3935, 0.7022, 0.8634], ["Zr", 0.6934, 0.2175, 0.6559], ["Zr", 0.0167, 0.9388, 0.7035], ["O", 0.3952, 0.8069, 0.7271], ["O", 0.1828, 0.9363, 0.7264], ["O", 0.5065, 0.5093, 0.9657], ["O", 0.3074, 0.7738, 0.913], ["O", 0.5801, 0.8097, 0.7653], ["O", 0.9664, 0.0506, 0.7342]]}, "structure_after_r2scan": {"lattice_angstrom": [[9.228, 5.328, 0.0], [-9.228, 5.328, 0.0], [0.0, 0.0, 46.722]], "sites_fractional": [["Si", 0.0043, 0.4996, 0.5854], ["Si", 0.1668, 0.8314, 0.5859], ["Si", 0.0021, 0.0045, 0.5876], ["Si", 0.1692, 0.3348, 0.5839], ["Si", 0.3341, 0.6651, 0.5838], ["Si", 0.3348, 0.1635, 0.587], ["Si", 0.5039, 0.5008, 0.5871], ["Si", 0.6714, 0.8313, 0.5874], ["Si", 0.5022, 0.0011, 0.5867], ["Si", 0.6691, 0.3324, 0.5879], ["Si", 0.8326, 0.6664, 0.5886], ["Si", 0.8299, 0.1633, 0.5877], ["C", 0.1675, 0.6658, 0.5719], ["C", 0.3346, 0.9987, 0.5729], ["C", 0.1698, 0.1681, 0.5735], ["C", 0.3362, 0.4995, 0.5721], ["C", 0.5029, 0.833, 0.5743], ["C", 0.5016, 0.332, 0.5743], ["C", 0.6683, 0.666, 0.5729], ["C", 0.8345, 0.0004, 0.5736], ["C", 0.6679, 0.1666, 0.5732], ["C", 0.8368, 0.5006, 0.5747], ["C", 0.0001, 0.835, 0.5746], ["C", 0.9988, 0.3301, 0.5733], ["Si", 0.1663, 0.6666, 0.532], ["Si", 0.3339, 0.0002, 0.5326], ["Si", 0.1672, 0.1667, 0.5326], ["Si", 0.3343, 0.4998, 0.532], ["Si", 0.5009, 0.8334, 0.5329], ["Si", 0.5004, 0.3329, 0.5333], ["Si", 0.6672, 0.6667, 0.5329], ["Si", 0.8333, 0.9998, 0.533], ["Si", 0.6668, 0.1667, 0.5329], ["Si", 0.8339, 0.5002, 0.5333], ["Si", 0.9992, 0.8336, 0.5334], ["Si", 0.9988, 0.332, 0.5325], ["C", 0.1667, 0.5, 0.5193], ["C", 0.3333, 0.8333, 0.5193], ["C", 0.1667, 1.0, 0.5193], ["C", 0.3333, 0.3333, 0.5193], ["C", 0.5, 0.6667, 0.5193], ["C", 0.5, 0.1667, 0.5193], ["C", 0.6667, 0.5, 0.5193], ["C", 0.8333, 0.8333, 0.5193], ["C", 0.6667, 1.0, 0.5193], ["C", 0.8333, 0.3333, 0.5193], ["C", 0.0, 0.6667, 0.5193], ["C", 0.0, 0.1667, 0.5193], ["Si", 0.1667, 0.5, 0.4788], ["Si", 0.3333, 0.8333, 0.4788], ["Si", 0.1667, 1.0, 0.4788], ["Si", 0.3333, 0.3333, 0.4788], ["Si", 0.5, 0.6667, 0.4788], ["Si", 0.5, 0.1667, 0.4788], ["Si", 0.6667, 0.5, 0.4788], ["Si", 0.8333, 0.8333, 0.4788], ["Si", 0.6667, 1.0, 0.4788], ["Si", 0.8333, 0.3333, 0.4788], ["Si", 0.0, 0.6667, 0.4788], ["Si", 0.0, 0.1667, 0.4788], ["C", 0.1667, 0.6667, 0.4653], ["C", 0.3333, 0.0, 0.4653], ["C", 0.1667, 0.1667, 0.4653], ["C", 0.3333, 0.5, 0.4653], ["C", 0.5, 0.8333, 0.4653], ["C", 0.5, 0.3333, 0.4653], ["C", 0.6667, 0.6667, 0.4653], ["C", 0.8333, 0.0, 0.4653], ["C", 0.6667, 0.1667, 0.4653], ["C", 0.8333, 0.5, 0.4653], ["C", 0.0, 0.8333, 0.4653], ["C", 0.0, 0.3333, 0.4653], ["Si", 0.1667, 0.6667, 0.4249], ["Si", 0.3333, 0.0, 0.4249], ["Si", 0.1667, 0.1667, 0.4249], ["Si", 0.3333, 0.5, 0.4249], ["Si", 0.5, 0.8333, 0.4249], ["Si", 0.5, 0.3333, 0.4249], ["Si", 0.6667, 0.6667, 0.4249], ["Si", 0.8333, 0.0, 0.4249], ["Si", 0.6667, 0.1667, 0.4249], ["Si", 0.8333, 0.5, 0.4249], ["Si", 0.0, 0.8333, 0.4249], ["Si", 0.0, 0.3333, 0.4249], ["C", 1.0, 0.5, 0.4115], ["C", 0.1667, 0.8333, 0.4115], ["C", 0.0, 0.0, 0.4115], ["C", 0.1667, 0.3333, 0.4115], ["C", 0.3333, 0.6667, 0.4115], ["C", 0.3333, 0.1667, 0.4115], ["C", 0.5, 0.5, 0.4115], ["C", 0.6667, 0.8333, 0.4115], ["C", 0.5, 1.0, 0.4115], ["C", 0.6667, 0.3333, 0.4115], ["C", 0.8333, 0.6667, 0.4115], ["C", 0.8333, 0.1667, 0.4115], ["Si", 1.0, 0.5, 0.371], ["Si", 0.1667, 0.8333, 0.371], ["Si", 0.0, 0.0, 0.371], ["Si", 0.1667, 0.3333, 0.371], ["Si", 0.3333, 0.6667, 0.371], ["Si", 0.3333, 0.1667, 0.371], ["Si", 0.5, 0.5, 0.371], ["Si", 0.6667, 0.8333, 0.371], ["Si", 0.5, 1.0, 0.371], ["Si", 0.6667, 0.3333, 0.371], ["Si", 0.8333, 0.6667, 0.371], ["Si", 0.8333, 0.1667, 0.371], ["C", 0.1667, 0.6667, 0.3575], ["C", 0.3333, 0.0, 0.3575], ["C", 0.1667, 0.1667, 0.3575], ["C", 0.3333, 0.5, 0.3575], ["C", 0.5, 0.8333, 0.3575], ["C", 0.5, 0.3333, 0.3575], ["C", 0.6667, 0.6667, 0.3575], ["C", 0.8333, 0.0, 0.3575], ["C", 0.6667, 0.1667, 0.3575], ["C", 0.8333, 0.5, 0.3575], ["C", 0.0, 0.8333, 0.3575], ["C", 0.0, 0.3333, 0.3575], ["H", 0.1667, 0.6667, 0.3346], ["H", 0.3333, 0.0, 0.3346], ["H", 0.1667, 0.1667, 0.3346], ["H", 0.3333, 0.5, 0.3346], ["H", 0.5, 0.8333, 0.3346], ["H", 0.5, 0.3333, 0.3346], ["H", 0.6667, 0.6667, 0.3346], ["H", 0.8333, 0.0, 0.3346], ["H", 0.6667, 0.1667, 0.3346], ["H", 0.8333, 0.5, 0.3346], ["H", 0.0, 0.8333, 0.3346], ["H", 0.0, 0.3333, 0.3346], ["Si", 0.9984, 0.5007, 0.9994], ["Si", 0.1653, 0.8341, 0.0006], ["Si", 0.9964, 0.9986, 0.9992], ["Si", 0.163, 0.334, 0.0005], ["Si", 0.3299, 0.6669, 0.0003], ["Si", 0.3325, 0.1704, 0.9991], ["Si", 0.501, 0.5021, 0.0012], ["Si", 0.6653, 0.8318, 0.0004], ["Si", 0.5001, 0.999, 0.9989], ["Si", 0.6633, 0.3309, 0.9996], ["Si", 0.8311, 0.6662, 0.9999], ["Si", 0.8283, 0.1664, 0.9983], ["C", 0.1645, 0.6668, 0.0138], ["C", 0.3338, 0.0022, 0.012], ["C", 0.1633, 0.1656, 0.0128], ["C", 0.3315, 0.5007, 0.0137], ["C", 0.4986, 0.8328, 0.0131], ["C", 0.4993, 0.3338, 0.0136], ["C", 0.6669, 0.6677, 0.0141], ["C", 0.8315, 0.001, 0.0126], ["C", 0.6639, 0.1653, 0.0134], ["C", 0.831, 0.4991, 0.0125], ["C", 0.9984, 0.8336, 0.0133], ["C", 0.996, 0.3328, 0.0126], ["Si", 0.1661, 0.6663, 0.0539], ["Si", 0.3339, 0.0009, 0.0532], ["Si", 0.1659, 0.166, 0.0534], ["Si", 0.3329, 0.5002, 0.0539], ["Si", 0.4999, 0.8334, 0.0537], ["Si", 0.4999, 0.333, 0.0537], ["Si", 0.6669, 0.6668, 0.0541], ["Si", 0.8331, 0.0005, 0.0533], ["Si", 0.666, 0.1661, 0.0535], ["Si", 0.8328, 0.4997, 0.0534], ["Si", 0.9996, 0.8334, 0.0537], ["Si", 0.9988, 0.333, 0.0534], ["C", 0.1667, 0.5, 0.0672], ["C", 0.3333, 0.8333, 0.0672], ["C", 0.1667, 1.0, 0.0672], ["C", 0.3333, 0.3333, 0.0672], ["C", 0.5, 0.6667, 0.0672], ["C", 0.5, 0.1667, 0.0672], ["C", 0.6667, 0.5, 0.0672], ["C", 0.8333, 0.8333, 0.0672], ["C", 0.6667, 1.0, 0.0672], ["C", 0.8333, 0.3333, 0.0672], ["C", 0.0, 0.6667, 0.0672], ["C", 0.0, 0.1667, 0.0672], ["Si", 0.1667, 0.5, 0.1078], ["Si", 0.3333, 0.8333, 0.1078], ["Si", 0.1667, 1.0, 0.1078], ["Si", 0.3333, 0.3333, 0.1078], ["Si", 0.5, 0.6667, 0.1078], ["Si", 0.5, 0.1667, 0.1078], ["Si", 0.6667, 0.5, 0.1078], ["Si", 0.8333, 0.8333, 0.1078], ["Si", 0.6667, 1.0, 0.1078], ["Si", 0.8333, 0.3333, 0.1078], ["Si", 0.0, 0.6667, 0.1078], ["Si", 0.0, 0.1667, 0.1078], ["C", 0.1667, 0.6667, 0.1213], ["C", 0.3333, 0.0, 0.1213], ["C", 0.1667, 0.1667, 0.1213], ["C", 0.3333, 0.5, 0.1213], ["C", 0.5, 0.8333, 0.1213], ["C", 0.5, 0.3333, 0.1213], ["C", 0.6667, 0.6667, 0.1213], ["C", 0.8333, 0.0, 0.1213], ["C", 0.6667, 0.1667, 0.1213], ["C", 0.8333, 0.5, 0.1213], ["C", 0.0, 0.8333, 0.1213], ["C", 0.0, 0.3333, 0.1213], ["Si", 0.1667, 0.6667, 0.1617], ["Si", 0.3333, 0.0, 0.1617], ["Si", 0.1667, 0.1667, 0.1617], ["Si", 0.3333, 0.5, 0.1617], ["Si", 0.5, 0.8333, 0.1617], ["Si", 0.5, 0.3333, 0.1617], ["Si", 0.6667, 0.6667, 0.1617], ["Si", 0.8333, 0.0, 0.1617], ["Si", 0.6667, 0.1667, 0.1617], ["Si", 0.8333, 0.5, 0.1617], ["Si", 0.0, 0.8333, 0.1617], ["Si", 0.0, 0.3333, 0.1617], ["C", 1.0, 0.5, 0.175], ["C", 0.1667, 0.8333, 0.175], ["C", 0.0, 0.0, 0.175], ["C", 0.1667, 0.3333, 0.175], ["C", 0.3333, 0.6667, 0.175], ["C", 0.3333, 0.1667, 0.175], ["C", 0.5, 0.5, 0.175], ["C", 0.6667, 0.8333, 0.175], ["C", 0.5, 1.0, 0.175], ["C", 0.6667, 0.3333, 0.175], ["C", 0.8333, 0.6667, 0.175], ["C", 0.8333, 0.1667, 0.175], ["Si", 1.0, 0.5, 0.2156], ["Si", 0.1667, 0.8333, 0.2156], ["Si", 0.0, 0.0, 0.2156], ["Si", 0.1667, 0.3333, 0.2156], ["Si", 0.3333, 0.6667, 0.2156], ["Si", 0.3333, 0.1667, 0.2156], ["Si", 0.5, 0.5, 0.2156], ["Si", 0.6667, 0.8333, 0.2156], ["Si", 0.5, 1.0, 0.2156], ["Si", 0.6667, 0.3333, 0.2156], ["Si", 0.8333, 0.6667, 0.2156], ["Si", 0.8333, 0.1667, 0.2156], ["C", 0.1667, 0.6667, 0.2291], ["C", 0.3333, 0.0, 0.2291], ["C", 0.1667, 0.1667, 0.2291], ["C", 0.3333, 0.5, 0.2291], ["C", 0.5, 0.8333, 0.2291], ["C", 0.5, 0.3333, 0.2291], ["C", 0.6667, 0.6667, 0.2291], ["C", 0.8333, 0.0, 0.2291], ["C", 0.6667, 0.1667, 0.2291], ["C", 0.8333, 0.5, 0.2291], ["C", 0.0, 0.8333, 0.2291], ["C", 0.0, 0.3333, 0.2291], ["H", 0.1667, 0.6667, 0.252], ["H", 0.3333, 0.0, 0.252], ["H", 0.1667, 0.1667, 0.252], ["H", 0.3333, 0.5, 0.252], ["H", 0.5, 0.8333, 0.252], ["H", 0.5, 0.3333, 0.252], ["H", 0.6667, 0.6667, 0.252], ["H", 0.8333, 0.0, 0.252], ["H", 0.6667, 0.1667, 0.252], ["H", 0.8333, 0.5, 0.252], ["H", 0.0, 0.8333, 0.252], ["H", 0.0, 0.3333, 0.252], ["O", 0.1143, 0.4819, 0.8976], ["Zr", 0.3264, 0.9538, 0.6477], ["Zr", 0.258, 0.9765, 0.8171], ["O", 0.2702, 0.9978, 0.8908], ["Zr", 0.1998, 0.1858, 0.6532], ["O", 0.5036, 0.0075, 0.6218], ["O", 0.8218, 0.2043, 0.9033], ["O", 0.9988, 0.7492, 0.9146], ["O", 0.3197, 0.8205, 0.678], ["O", 0.7482, 0.0732, 0.6791], ["O", 0.1941, 0.5064, 0.6641], ["Zr", 0.4553, 0.3644, 0.7118], ["O", 0.411, 0.1532, 0.8392], ["O", 0.4195, 0.4015, 0.8572], ["Zr", 0.7631, 0.0056, 0.8878], ["P", 0.8591, 0.5742, 0.8319], ["Zr", 0.1453, 0.1697, 0.7656], ["O", 0.3543, 0.3402, 0.6743], ["O", 0.8172, 0.7818, 0.7682], ["Zr", 0.6564, 0.6257, 0.6521], ["O", 0.6729, 0.1405, 0.8029], ["O", 0.4913, 0.1949, 0.7238], ["O", 0.6574, 0.315, 0.9646], ["O", 0.8997, 0.7019, 0.8522], ["O", 0.0179, 0.5658, 0.7468], ["Zr", 0.6043, 0.1979, 0.7624], ["O", 0.5298, 0.693, 0.6707], ["O", 0.3268, 0.6777, 0.965], ["O", 0.166, 0.5079, 0.7149], ["O", 0.4648, 0.5596, 0.7235], ["O", 0.213, 0.8369, 0.8481], ["O", 0.8404, 0.8295, 0.6734], ["O", 0.6649, 0.4921, 0.6833], ["Zr", 0.3633, 0.6528, 0.6948], ["O", 0.5588, 0.2409, 0.9055], ["O", 0.039, 0.4958, 0.6215], ["O", 0.8293, 0.6742, 0.9648], ["O", 0.9174, 0.7176, 0.7208], ["O", 0.6896, 0.8348, 0.6225], ["O", 0.9233, 0.633, 0.8018], ["Zr", 0.122, 0.6776, 0.9385], ["O", 0.7009, 0.9272, 0.8136], ["Zr", 0.8335, 0.9899, 0.6512], ["Zr", 0.312, 0.4962, 0.8801], ["Zr", 0.7903, 0.9584, 0.7713], ["O", 0.943, 0.9611, 0.8945], ["O", 0.2341, 0.5621, 0.7678], ["O", 0.8936, 0.1393, 0.855], ["O", 0.6634, 0.8227, 0.9649], ["Zr", 0.398, 0.2125, 0.8828], ["O", 0.9807, 0.9836, 0.9637], ["O", 0.6753, 0.3255, 0.6227], ["O", 0.0101, 0.0365, 0.6226], ["Zr", 0.019, 0.7651, 0.7658], ["O", 0.2801, 0.2887, 0.9029], ["O", 0.2042, 0.8008, 0.7853], ["O", 0.1377, 0.3676, 0.8506], ["Zr", 0.3705, 0.9741, 0.7147], ["O", 0.5076, 0.5082, 0.6217], ["O", 0.7313, 0.0691, 0.7433], ["O", 0.9145, 0.4768, 0.8451], ["O", 0.3113, 0.6379, 0.6195], ["Zr", 0.4968, 0.7752, 0.9355], ["O", 0.8168, 0.6599, 0.6229], ["P", 0.1126, 0.4915, 0.7457], ["Zr", 0.8643, 0.2066, 0.7155], ["O", 0.4998, 0.5264, 0.7923], ["O", 0.6946, 0.4779, 0.8283], ["O", 0.5668, 0.9639, 0.9077], ["O", 0.8181, 0.1545, 0.6234], ["O", 0.1691, 0.3405, 0.9654], ["O", 0.1743, 0.8237, 0.6203], ["O", 0.8319, 0.3469, 0.6845], ["Zr", 0.6561, 0.1701, 0.9383], ["O", 0.1192, 0.9781, 0.7821], ["O", 0.2453, 0.2622, 0.803], ["O", 0.2714, 0.2567, 0.7329], ["O", 0.6513, 0.4709, 0.7405], ["O", 0.1635, 0.8287, 0.9656], ["O", 0.195, 0.0116, 0.6737], ["Zr", 0.3331, 0.3587, 0.9443], ["O", 0.0077, 0.514, 0.9643], ["O", 0.4839, 0.2446, 0.785], ["O", 0.4468, 0.9931, 0.7568], ["O", 0.1755, 0.3589, 0.6213], ["Zr", 0.3781, 0.7856, 0.7716], ["O", 0.4085, 0.5687, 0.9182], ["Zr", 0.8583, 0.8269, 0.9376], ["O", 0.4961, 0.1073, 0.6736], ["Zr", 0.8114, 0.4985, 0.7132], ["O", 0.5117, 0.9947, 0.9631], ["O", 0.69, 0.8167, 0.9121], ["O", 0.6036, 0.0086, 0.8537], ["Zr", 0.6025, 0.6209, 0.7589], ["O", 0.4503, 0.9044, 0.8115], ["Zr", 0.4756, 0.3666, 0.8179], ["Zr", 0.0659, 0.1738, 0.8309], ["O", 0.0186, 0.1186, 0.6778], ["O", 0.0302, 0.3236, 0.7496], ["O", 0.3338, 0.1928, 0.9643], ["Zr", 0.9608, 0.3533, 0.8725], ["O", 0.8107, 0.1656, 0.9634], ["O", 0.7859, 0.3224, 0.7367], ["O", 0.1125, 0.0206, 0.8417], ["O", 0.3185, 0.1445, 0.6223], ["P", 0.1797, 0.5036, 0.6328], ["Zr", 0.055, 0.8724, 0.8781], ["Zr", 0.3838, 0.8698, 0.8771], ["O", 0.9639, 0.1217, 0.7923], ["P", 0.6129, 0.0006, 0.8206], ["O", 0.3921, 0.6976, 0.8648], ["Zr", 0.6887, 0.2075, 0.6546], ["Zr", 0.0115, 0.9287, 0.7031], ["O", 0.3797, 0.7866, 0.7272], ["O", 0.1722, 0.9187, 0.7281], ["O", 0.501, 0.5054, 0.9664], ["O", 0.3056, 0.7695, 0.9138], ["O", 0.5761, 0.7967, 0.7656], ["O", 0.9628, 0.0319, 0.7352]]}, "definitions": "The barrier for holes is the channel's valence edge less the insulator's, and that for electrons is the insulator's conduction edge less the channel's. By our own rule, the glass's valence edge passes over one filled level for every 20 anions, which in oxides usually puts it 0.2 to 0.7 eV under the highest, and with nitrogen can put it further. Its conduction edge passes over up to as many empty levels that are spread over fewer than ten atoms.", "run_times": ["r²SCAN and HSE06 on the channel's crystal (8 atoms): 8 s on 16 vCPUs (Intel Xeon).", "melt, quench and vibrations of the glass with PET-MAD, 6 runs (107 atoms): 3,050 to 3,135 s each on 4 vCPUs (AMD EPYC).", "r²SCAN relaxation of the glass in the DFT code, 6 runs (107 atoms): 244 to 1,217 s each on 16 vCPUs (AMD EPYC, Intel Xeon).", "levels of the glass in the DFT code, once with HSE06 and twice with dielectric-dependent PBE0, 6 runs (107 atoms): 232 to 484 s each on 16 vCPUs (AMD EPYC, Intel Xeon).", "melt and quench of the insulator on the channel with PET-MAD, 10 runs (287 atoms): 834 to 2,010 s each on 16 vCPUs (AMD EPYC, Intel Xeon).", "r²SCAN relaxation of the stack in the DFT code, 10 runs (383 atoms): 207 to 511 s each on 16 vCPUs (AMD EPYC, Intel Xeon)."]}